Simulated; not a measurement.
{"formula": "Na2ZnRh2O6", "space_group": "C2/m", "property": "effective masses", "method": {"name": "r²SCAN without spin–orbit coupling or phonons, as the bare bands' conductivity masses, averaged over each edge's carriers at 300 K", "program": "The DFT code and BoltzTraP2 26.3.1"}, "notes": ["A carrier's mass is the harmonic mean over directions.", "The distance to the next band is the least at one k-point, among the states within 0.1 eV of the edge.", "A density-of-states mass is that of one band with both spins which would hold as many carriers.", "The moments are held in their order, which a real crystal may have lost at 300 K. Another order, even of nearly the same energy, can halve or double a heavy mass.", "Coordinates of k are in the reciprocal axes of the conventional cell.", "The remaining notes are on the crystal's structure and ground state.", "r²SCAN can choose the wrong magnetic order, or give one to a crystal that really has none."], "caution": "Some of these results are doubtful; see the notes after them.", "values": {"electron_mass_mₑ": 5.2, "electron_masses_by_direction_mₑ": {"along b": 4.0, "at 3° from a": 5.4, "at 3° from the normal to the ab plane": 7.0}, "electron_density_of_states_mass_mₑ": 6.2, "effective_density_of_conduction_states_at_300_K_per_cm3": 3.8e+20, "conduction_bottom_at": "zone-boundary point k = (0.5, 0.5, −0.5)", "distance_to_the_next_conduction_band_of_its_spin_eV": 0.01, "distance_to_the_conduction_bottom_of_the_other_spin_eV": 1.93, "hole_mass_mₑ": 2.0, "hole_masses_by_direction_mₑ": {"at 16° from a": 0.91, "along b": 3.4, "at 16° from the normal to the ab plane": 6.9}, "hole_density_of_states_mass_mₑ": 1.5, "effective_density_of_valence_states_at_300_K_per_cm3": 4.6e+19, "valence_top_at": "zone-boundary point k = (0, 1, 0)", "distance_to_the_next_valence_band_of_its_spin_eV": 0.3, "distance_to_the_valence_top_of_the_other_spin_eV": 0.32}, "structure": {"cell": {"a": 5.284, "b": 9.147, "c": 5.621, "beta": 107.31}, "sites": [["Na", "4g", 0, 0.162, 0], ["Zn", "2c", 0, 0, 0.5], ["Rh", "4h", 0, 0.3322, 0.5], ["O", "4i", 0.267, 0, 0.3152], ["O", "8j", 0.232, 0.181, 0.6967]], "relaxed_in": "r²SCAN", "starting_structure": "a calculated one from the Alexandria database"}, "ground_state": {"method": "r²SCAN", "program": "dft", "energy_above_hull_meV_per_atom": 39, "magnetic_order": "ferromagnetic", "kind_of_order_is_decided_in_this_method": false}, "notes_on_the_results": {"notes": ["The conduction band comes within 0.02 eV of its bottom at the zone-boundary point k = (0, 1, 0) too.", "The gap of these bands, 0.11 eV, is well under HSE06's, 1.43, but HSE06 can overstate the gaps of such compounds, so either may be the nearer.", "The real crystal may be a metal, without these band edges.", "The remaining notes are on the crystal's structure and ground state.", "The magnetic order is undecided, since the lowest states are too close to rank with confidence.", "The gap depends on the order: in r²SCAN and on the same k-points, another state, with opposed spins and no net moment, has a gap that is 0.10 eV wider.", "Without a U, the gap in r²SCAN of a compound with moments on an open d shell can be several times too narrow.", "The ground state leaves out spin–orbit coupling, which is strong on Rh, and can change or remove the moments, and with them the order and any gap."], "on_the_method": {"known_error": "We have no test on magnets or on bands as narrow as its electrons', whose masses depend strongly on the functional, and whose real carriers often hop as small polarons."}}, "run_times": {"this_property": ["r²SCAN single point with band energies, 5 runs (11 atoms, 288 k-points, spin-polarised): from 18 s (bands at 129 k-points) to 24 s (bands at 320 k-points) on 16 vCPUs, summing to 1.7 min.", "BoltzTraP2, band interpolation and Boltzmann transport (11 atoms, 6 bands, 523 irreducible k-points): 13 s on 4 vCPUs (AMD EPYC).", "Together these used 28 vCPU-minutes."]}}